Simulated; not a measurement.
{"formula": "LaZnF5", "space_group": "C2/c", "property": "elastic stiffness", "method": {"name": "r²SCAN, from the stresses under strains of about 1% with the atoms relaxed, at 0 K", "program": "dft", "known_error": "In our tests of r²SCAN on semiconductors and insulators without moments, the bulk modulus was typically 6% from the measured one (167 crystals), and the shear modulus 4%, mostly too high (57)."}, "notes": ["The constants are the independent ones, in Voigt's notation, with x along a and y in the plane of a and b.", "The first three moduli are a polycrystal's, as Hill's means of Reuss's and Voigt's bounds, and they give the sound speeds and the Debye temperature. The hydrostatic bulk modulus is a single crystal's, in the limit of zero pressure. The minimum conductivity is Cahill's estimate of what vibrations alone would carry in the same solid fully disordered, at high temperature, and isn't the crystal's.", "An elastically stable crystal can still have unstable vibrations.", "The remaining notes are on the crystal's structure and ground state.", "The gap of a halide in r²SCAN is typically 25 to 35% too narrow, by our tests."], "caution": "Some of these results are doubtful; see the notes after them.", "structure": {"cell": {"a": 9.331, "b": 6.761, "c": 7.967, "beta": 115.22}, "sites": [["La", "4e", 0, 0.443, 0.25], ["Zn", "4a", 0, 0, 0], ["F", "4e", 0, 0.0861, 0.25], ["F", "8f", 0.0106, 0.304, 0.9692], ["F", "8f", 0.2307, 0.0219, 0.6181]], "relaxed_in": "r²SCAN", "starting_structure": "a calculated one from the Alexandria database"}, "values": {"bulk_modulus_GPa": 82.0, "shear_modulus_GPa": 24.8, "young_modulus_GPa": 67.6, "poisson_ratio": 0.36, "elastically_stable": true, "elastic_constants_GPa": {"C11": 180, "C12": 41.0, "C13": 69.7, "C22": 115, "C23": 63.3, "C33": 109, "C44": 26.9, "C55": 49.6, "C66": 13.8, "C15": 50.1, "C25": -19.4, "C35": -16.3, "C46": -10.5}, "density_g_per_cm3": 4.37, "hydrostatic_bulk_modulus_GPa": 80.3, "bulk_modulus_bounds_GPa": [80.3, 83.6], "shear_modulus_bounds_GPa": [16.1, 33.4], "universal_anisotropy_index": 5.4, "bulk_over_shear_modulus": 3.31, "young_moduli_along_x_y_z_GPa": [56.0, 73.2, 43.1], "longitudinal_sound_speed_km_per_s": 5.13, "transverse_sound_speed_km_per_s": 2.38, "mean_sound_speed_km_per_s": 2.68, "debye_temperature_K": 315, "minimum_lattice_thermal_conductivity_W_per_m_K": 0.86}, "ground_state": {"method": "r²SCAN", "program": "dft", "energy_above_hull_meV_per_atom": 103, "magnetic_order": "none"}, "notes_on_the_results": {"notes": ["The crystal is so anisotropic that its polycrystal's shear modulus, and what follows from that, is only a rough guide."]}, "run_times": {"this_property": ["r²SCAN relaxation in a fixed cell for the elastic constants, 9 runs (14 atoms, 96 k-points): from 8 s (3 steps) to 25 s (8 steps) on 16 vCPUs (AMD EPYC), summing to 2.1 min."]}}